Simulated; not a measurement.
{"formula": "BaSr2O3", "space_group": "Immm", "property": "refractive index and optical absorption", "method": {"name": "r²SCAN by independent particles, moved to HSE06's gap, without excitons, local fields, phonons or spin–orbit coupling", "program": "dft", "known_error": "In our tests on 54 crystals with direct gaps over 1.2 eV, it missed the refractive index measured below the gap by 3% on average, while Abbe numbers were about a quarter too high, and absorption near the edge was often only half the measured."}, "notes": ["The onsets share the error of HSE06's gap. In our tests on 150 semiconductors to which it gave 1 to 4 eV, HSE06 missed the measured gap by 0.3 eV on average, and was up to about 1 eV too narrow in ionic ones.", "Coordinates of k are in the reciprocal axes of the conventional cell.", "The remaining notes are on the crystal's structure and ground state.", "The gap in r²SCAN is typically 20 to 30% too narrow, by our tests."], "structure": {"cell": {"a": 3.726, "b": 5.301, "c": 11.267}, "sites": [["Ba", "2a", 0, 0, 0], ["Sr", "4i", 0, 0, 0.3316], ["O", "2d", 0.5, 0, 0.5], ["O", "4j", 0.5, 0, 0.1783]], "relaxed_in": "r²SCAN", "starting_structure": "a calculated one from the Alexandria database"}, "values": {"refractive_index_at_long_wavelengths": 1.86, "electronic_permittivity": 3.47, "refractive_index_at_589_nm": 1.9, "birefringence_at_long_wavelengths": 0.005, "birefringence_at_589_nm": 0.006, "abbe_number": 33, "onset_of_direct_absorption_at_1_per_μm_eV": 4.28, "onset_above_band_gap_eV": 0.36, "onset_of_direct_absorption_at_10_per_μm_eV": 5.14, "direct_absorption_at_589_nm_per_μm": 0, "efficiency_of_an_ideal_solar_cell_0.5_μm_thick_by_direct_absorption_percent": 0.0}, "ground_state": {"method": "r²SCAN", "program": "dft", "energy_above_hull_meV_per_atom": 25, "magnetic_order": "none"}, "notes_on_the_results": {"notes": ["Every transition is moved up by 0.99 eV, which makes the least direct gap 3.96 eV, as in HSE06. The band gap in HSE06 is 3.92 eV, and without phonons nothing is absorbed between the two.", "The transition across r²SCAN's least direct gap, at the zone-boundary point k = (0, 0, 1), is forbidden or nearly so: its Kane energy 2|p|²/m is under 0.01 eV. The first transition at that point whose mean Kane energy is 1 eV or more lies 0.33 eV higher.", "Direct absorption that is under 1 per μm, but can still matter in a thick piece, begins at the least direct gap of 3.96 eV.", "Some polarisation reaches 1 per μm at 4.15 eV, and at 4.32 eV all of them do, a spread of 0.17 eV. By axis, it is first reached at 4.15 eV along a, 4.32 eV along b and 4.26 eV along c.", "Up to 11 eV, the mean ε₂, smoothed, has peaks of 4.2 at 9.7 eV and 4.2 at 10.5 eV."]}, "run_times": {"this_property": ["HSE06 single point with band energies (6 atoms, 72 k-points, bands at 1 k-point): 9 s on 16 vCPUs (AMD EPYC).", "r²SCAN single point with independent-particle optics, 2 runs (6 atoms, 144 k-points): 5 s (1 k-point for the optics, 27 empty bands) and 43 s (38 empty bands) on 4 vCPUs (AMD EPYC).", "Together these used 5.6 vCPU-minutes."]}}